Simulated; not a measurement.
{"formula": "La2MgCo9", "space_group": "R3m", "property": "magnetic ground state among collinear orders", "method": {"name": "r²SCAN", "program": "dft", "known_error": "On metals of V to Ni other than oxides and halides in our tests, it told rightly whether a magnet has a net moment or is an antiferromagnet in 82 of 96, made strong magnets' net moments 14% too large on average, and gave moments to 13 of 22 that have no magnetic order. Its competing phases and elements may have used any of our builds. Put on one zero, their energies agreed within 0.13 meV per atom in nine of ten, but about one magnetic run in fifty ended in another state."}, "notes": ["The moments are spins alone, and a site's is that within a sphere whose radius is about 0.4 of its atom's shortest bond.", "A label such as La1 counts that element's sites, in the structure's order.", "Moments that are too large can reverse the polarisation's sign, as they do in iron.", "r²SCAN puts the magnetic metals Cr, Fe and Co too low in energy beside many of their compounds, so one that has been made can seem unstable, most of all where that element is among its competing phases.", "In our tests r²SCAN made most magnetic metals' net moments too large, a few by over half. A weak moment can be several times too large, and even a large one may not be real."], "caution": "Some of these results are doubtful; see the notes after them.", "values": {"magnetic_order": "ferromagnetic", "kind_of_order_is_decided_in_this_method": true, "net_moment_μB_per_formula_unit": 13.17, "magnetisation_T": 0.85, "site_moments_μB": {"La1": -0.29, "La2": -0.24, "Mg": -0.1, "Co1": 1.89, "Co2": 1.83, "Co3": 1.82, "Co4": 1.79, "Co5": 1.62}, "spin_polarisation_at_fermi_level_percent": -63, "list_of_orders": [{"order": "parallel spins", "energy_meV_per_magnetic_atom": 0}, {"order": "spins opposed in none of the Co1–Co5 pairs at 2.36 Å, none of the Co3–Co4 pairs at 2.38 Å, none of the Co2–Co5 pairs at 2.46 Å, all of the Co2–Co4 pairs at 2.48 Å and none of the Co3–Co5 pairs at 2.50 Å", "energy_meV_per_magnetic_atom": 40}, {"order": "spins opposed in none of the Co1–Co5 pairs at 2.36 Å, none of the Co3–Co4 pairs at 2.38 Å, all of the Co2–Co5 pairs at 2.46 Å, none of the Co2–Co4 pairs at 2.48 Å and none of the Co3–Co5 pairs at 2.50 Å", "energy_meV_per_magnetic_atom": 59}, {"order": "spins opposed in all of the Co1–Co5 pairs at 2.36 Å, none of the Co3–Co4 pairs at 2.38 Å, none of the Co2–Co5 pairs at 2.46 Å, none of the Co2–Co4 pairs at 2.48 Å and all of the Co3–Co5 pairs at 2.50 Å", "energy_meV_per_magnetic_atom": 94}]}, "structure": {"cell": {"a": 5.138, "c": 23.593}, "sites": [["La", "3a", 0, 0, 0], ["La", "3a", 0, 0, 0.1466], ["Mg", "3a", 0, 0, 0.2864], ["Co", "3a", 0, 0, 0.4721], ["Co", "3a", 0, 0, 0.6448], ["Co", "3a", 0, 0, 0.8149], ["Co", "9b", 0.1623, 0.8377, 0.5593], ["Co", "9b", 0.1703, 0.8297, 0.3955]], "relaxed_in": "r²SCAN", "starting_structure": "a guess, made by putting other elements into another crystal's structure, and relaxing or resizing it with learned potentials"}, "ground_state": {"method": "r²SCAN", "program": "dft", "energy_above_hull_meV_per_atom": 100}, "notes_on_the_results": {"notes": ["By their coarse meshes of k-points, the list's energies can be several meV off.", "The polarisation is averaged over about 0.1 eV, and is negative since it favours the minority spin.", "The opposed moments on La are too small to count in the order's name, and over 0.5 μB they would make it ferrimagnetic.", "This is the lowest state found from 34 collinear starts. The list's distances and energies, per Co, are from rougher runs with fewer k-points, on the structure relaxed from parallel spins. With the two compared states relaxed and with the full k-points, the best other state lies 25 meV per Co higher. The list leaves out further states, from +70 up.", "The best other state, which lay at +40 meV per Co in the rougher runs, has relaxed into a structure that differs from the ground state's by shifts of up to 0.16 Å. A start with parallel spins that is relaxed from there reaches no clearly lower form."]}}